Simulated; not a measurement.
{"formula": "KCrUO6", "space_group": "P2_1/c", "property": "magnetic ordering temperature, exchange couplings and magnons", "method": {"name": "r²SCAN+U (U = 1 eV on Cr and 1 eV on uranium) fit to collinear orders' energies, with a classical Monte Carlo", "program": "The DFT code and UppASD 6.0.2", "known_error": "On oxides and fluorides with a U it was mostly too low, and came within a quarter of the measured ordering temperature for 7 of 9 in our first test but only 1 of 11 in a second, where it gave 0.1 to 2 times the measured one, and it was far too high for a ferromagnetic iodide."}, "notes": ["These values belong to the calculated collinear order, which may well not be the real one, and another order would have others.", "The couplings are from the energies of collinear orders, with the relaxed crystal held. 14 runs were made, in cells of up to 72 atoms. The k-meshes have 12 to 24 points.", "The model leaves out anisotropy, which can hold a collinear order against a small gain.", "The Curie–Weiss temperature is much rougher than an ordering temperature, and can have the wrong sign where couplings compete.", "A coupling's neighbours are the number of such pairs that an atom of its first site has, on average.", "With the same couplings, quantum spins S would have mean-field and Curie–Weiss temperatures (S + 1)/S times as large as these classical ones.", "With a U the couplings and magnons may still be too strong. Classical spins order too low, which can hide that in the temperature.", "The values leave out spin–orbit coupling.", "The remaining notes are on the crystal's structure and ground state.", "In our tests on oxides, the gap in r²SCAN with a U missed measured ones by 0.5 eV on average, and was about as often too wide as too narrow.", "With spin–orbit coupling a gap in r²SCAN+U is usually too narrow, so it needn't be nearer the real one than the gap without.", "r²SCAN+U can choose the wrong magnetic order, or give one to a crystal that really has none."], "caution": "Some of these results are doubtful; see the notes after them.", "values": {"neel_temperature_K": 9.3, "mean_field_temperature_K": 51, "curie_weiss_temperature_K": 37, "model_keeps_the_order": false, "magnon_bandwidth_meV": null, "mean_spins_with_what_they_induce_μB": {"Cr": 1.0}, "chief_couplings": [{"pair": "Cr–Cr", "distance_Å": 2.92, "neighbours": 1, "spins": "parallel", "J_meV": 10.9}, {"pair": "Cr–Cr", "distance_Å": 5.54, "neighbours": 2, "spins": "opposed", "J_meV": 0.07}, {"pair": "Cr–Cr", "distance_Å": 5.87, "neighbours": 1, "spins": "parallel", "J_meV": -0.01}, {"pair": "Cr–Cr", "distance_Å": 6.2, "neighbours": 1, "spins": "parallel", "J_meV": 0.47}, {"pair": "Cr–Cr", "distance_Å": 6.34, "neighbours": 2, "spins": "opposed", "J_meV": -1.0}, {"pair": "Cr–Cr", "distance_Å": 7.06, "neighbours": 2, "spins": "opposed", "J_meV": 0.01}]}, "structure": {"cell": {"a": 6.632, "b": 8.313, "c": 10.479, "beta": 103.58}, "sites": [["K", "4e", 0.037, 0.2235, 0.3438], ["Cr", "4e", 0.378, 0.642, 0.9478], ["U", "4e", 0.4852, 0.0207, 0.1776], ["O", "4e", 0.1403, 0.6295, 0.9461], ["O", "4e", 0.2117, 0.0667, 0.1292], ["O", "4e", 0.2412, 0.0251, 0.768], ["O", "4e", 0.4078, 0.709, 0.7876], ["O", "4e", 0.4543, 0.0624, 0.3968], ["O", "4e", 0.4658, 0.6587, 0.5074]], "relaxed_in": "r²SCAN+U (U = 1 eV on Cr and 1 eV on uranium)", "starting_structure": "a measured one from the Crystallography Open Database"}, "ground_state": {"method": "r²SCAN+U", "program": "dft", "energy_above_hull_meV_per_atom": 0, "magnetic_order": "antiferromagnetic"}, "notes_on_the_results": {"notes": ["They are fitted to E = −Σ J e·e over pairs of unit vectors, so a positive J favours parallel spins. There are 7 couplings, out to 7.1 Å, which take in those of longer bonds. Of the couplings, 1 is too small to tell from none, and taken as none. The fit misses the energies by 0.01 meV per spin, where those energies span 13 meV per spin.", "All of one atom's couplings add up to: Cr +13.1 meV. In such a sum each counts as positive where it favours this order. In the model, parallel spins lie 1.8 meV per spin above this order, with the structure held.", "Cooled in UppASD, the model ends in another collinear order, 0.03 meV per spin below this order. That gain is 0.4% of the cooled state's energy. In that state the Cr–Cr pairs at 5.87 Å that are parallel in this order have a mean cosine of −1.00, and the Cr–Cr pairs at 7.06 Å that are opposed in this order have a mean cosine of +1.00.", "In a classical Monte Carlo (UppASD) the cooled state orders at 9.3 K, against 51 K in mean field. That state isn't the collinear order that was calculated, but is nearly level with it and has no net moment either, so its temperatures are taken for the crystal's. In one direction its order has next to no stiffness, since its layers or chains are hardly coupled or since couplings cancel, and a lone layer or chain of such spins never quite orders. So the Monte Carlo's figure is only an estimate: the temperature at which the order spreads across the finite sample that was simulated, or across one of its layers. Whether and where the real crystal orders would depend on its anisotropy and on quantum fluctuations, which are left out.", "The remaining notes are on the crystal's structure and ground state.", "The ground state's band edges weren't searched for again with spin–orbit coupling, so its gap with that may be too wide."]}, "run_times": {"this_property": ["r²SCAN+U single point, 14 runs (spin-polarised): from 42 s (36 atoms, 24 k-points) to 2.4 min (72 atoms, 12 k-points) on 16 vCPUs (AMD EPYC), summing to 22 min.", "UppASD, classical Heisenberg Monte Carlo temperature scan with the model's ground state (4 spins and 18 couplings per cell, supercells of some thousands of spins): 54 s on 16 vCPUs (AMD EPYC).", "Together these used 6.1 vCPU-hours."]}}